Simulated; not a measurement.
{"formula": "Zn2Cr2O7", "space_group": "C2/c", "property": "orbital make-up of the electronic states", "method": {"name": "r²SCAN+U (U = 1 eV on Cr), with Löwdin's projections of the states", "program": "our DFT code", "known_error": "In our tests on eleven compounds of Cr to Ni, VASP's U, which acts on other orbitals than our DFT code's, gave the d states 1 to 9 points more of the valence edge, in one made the lowest empty state another band's, and moved the d states' centre up by up to 0.4 eV and the anion's p down by up to 0.6 in the five where those were compared, while another choice of orbitals often changes a share by 10 to 60% of itself."}, "notes": ["Our DFT code projects the states on free atoms' orbitals, made orthogonal by Löwdin's method, and our own script averages over energy, so counts and shares are approximate.", "A shell's centre is the mean energy of the middle 80% of its filled states, over all its element's atoms, and its marks are the means around their 10% and 90% points. Its count includes its share of the bonds, so a formally empty shell has one too.", "What a shell has below the lowest energy that is counted, as in the 2s bands of N, O and F, is left out, so its count can be short.", "In our tests against measurement (in arXiv:1505.05245 and arXiv:2007.11150), r²SCAN put the d states of Zn and Cd 1.6 to 3.2 eV too high.", "Energies are from the Fermi level, and states are counted down to −12 eV, or −17 for Zn 3d. A shell may have gaps between its marks, so its centre is a mean and needn't be a level. Weight in a distant band can pull a mark far out, and the centre too.", "The U lowers the filled states of the shell that it acts on and raises the empty ones, so these figures depend on its size.", "Densities of states are of both spins, and are converged to about 5%, except beside narrow peaks and in dips. Those at the Fermi level are averaged over about 0.1 eV, so beside a steep edge they take in its tail.", "The rest of the states lies in shells that aren't named, such as most elements' outer s, or in no orbital, as between the atoms. Most metals' empty p shells aren't projected on, so their neighbours' counts and shares take in part of that weight.", "The remaining notes are on the crystal's structure and ground state.", "r²SCAN+U can choose the wrong magnetic order, or give one to a crystal that really has none."], "caution": "The crystal's structure or ground state is in some doubt; see the notes after the results.", "values": {"filled_shells": {"Zn 3d": {"electrons_per_atom": 9.9, "centre_eV": -5.95, "lower_mark_eV": -7.0, "upper_mark_eV": -3.7}, "Cr 3d": {"electrons_per_atom": 3.9, "centre_eV": -4.95, "lower_mark_eV": -7.0, "upper_mark_eV": -1.2}, "O 2p": {"electrons_per_atom": 4.9, "centre_eV": -4.41, "lower_mark_eV": -6.9, "upper_mark_eV": -2.3}}, "states_at_the_fermi_level_per_eV_per_atom": 0.042, "mean_states_per_eV_per_atom_in_ranges_from_the_fermi_level": {"−1.5 to 0 eV": 0.12, "−0.3 to 0 eV": 0.16, "0 to 0.3 eV": 0.13, "0 to 1.5 eV": 0.21}, "shares_at_the_fermi_level_percent": {"Cr 3d": 46, "O 2p": 44, "Zn 3d": 2, "the rest": 7}, "states_at_the_fermi_level_per_eV_per_atom_of_its_element": {"Zn 3d": 0.005, "Cr 3d": 0.11, "O 2p": 0.029}}, "structure": {"cell": {"a": 7.151, "b": 8.328, "c": 9.899, "beta": 109.38}, "sites": [["Zn", "8f", 0.044, 0.1786, 0.484], ["Cr", "8f", 0.2079, 0.5026, 0.7041], ["O", "4e", 0, 0.5419, 0.25], ["O", "8f", 0.0989, 0.0143, 0.6382], ["O", "8f", 0.1669, 0.3311, 0.1091], ["O", "8f", 0.2382, 0.3431, 0.6049]], "relaxed_in": "r²SCAN+U (U = 1 eV on Cr)", "starting_structure": "a calculated one from the Alexandria database"}, "ground_state": {"method": "r²SCAN+U", "program": "our DFT code", "energy_above_hull_meV_per_atom": 108, "magnetic_order": "ferromagnetic"}, "notes_on_the_results": {"notes": ["Within 1.5 eV of the Fermi level the density of states, per eV and atom and averaged over about 0.1 eV, is highest (0.74) at the upper end of that range. Unaveraged, it is under 0.002, as in a gap or a very light band, from about −1.69 to −0.94 eV.", "The remaining notes are on the crystal's structure and ground state.", "The electrons with a U may settle in several states, and this is the lowest that a search found in this cell.", "The crystal comes out as a metal with its U, which suits insulators: a U favours moments, and an order of charges or orbitals that would open a gap can be missed."]}, "run_times": {"this_property": ["Our DFT code, r²SCAN+U single point with density of states (22 atoms, 196 k-points, 1,183-point k-mesh for the density of states, spin-polarised): 2.2 min on 16 vCPUs (AMD EPYC)."]}}